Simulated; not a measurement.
{"formula": "Na3LaEr2S6", "space_group": "C2/m", "property": "refractive index and optical absorption", "method": {"name": "r²SCAN by independent particles, moved to HSE06's gap, without excitons, local fields, phonons or spin–orbit coupling", "program": "our DFT code", "known_error": "We have no test with 4f electrons held in the core, and in our tests on 54 other crystals with direct gaps over 1.2 eV, it missed the refractive index measured below the gap by 3% on average."}, "notes": ["The 4f electrons of Er are held in the core, so every transition from or to them is missing, and the real crystal can absorb light below these onsets. r²SCAN misplaces the f levels of La, so the transitions from or to them are unreliable.", "The onsets share the error of HSE06's gap. In our tests on six semiconductors with 4f electrons in the core, HSE06's gap was narrower than the measured one, mostly an edge of absorption, by 0.35 eV on average and by up to 0.6.", "Coordinates of k are in the reciprocal axes of the conventional cell.", "The remaining notes are on the crystal's structure and ground state.", "Er is calculated as trivalent, with its 4f electrons held in the core, so their moment and levels are left out. Its PAW file is pslibrary's, regenerated with an added f projector that was set by agreement with VASP.", "The gap in r²SCAN is usually too narrow, but the 4f levels that are left out, above all Pr's and Tb's, can really lie inside a wide gap, and make the real one narrower still."], "values": {"refractive_index_at_long_wavelengths": 2.21, "electronic_permittivity": 4.87, "refractive_index_at_589_nm": 2.31, "refractive_index_at_589_nm_by_polarisation": {"perpendicular to the ab plane": 2.21, "along a": 2.35, "along b": 2.36}, "birefringence_at_long_wavelengths": 0.115, "birefringence_at_589_nm": 0.14, "abbe_number": 16, "onset_of_direct_absorption_at_1_per_μm_eV": 3.92, "onset_above_band_gap_eV": 0.58, "onset_of_direct_absorption_at_10_per_μm_eV": 4.06, "direct_absorption_at_589_nm_per_μm": 0, "efficiency_of_an_ideal_solar_cell_0.5_μm_thick_by_direct_absorption_percent": 0.2}, "structure": {"cell": {"a": 6.981, "b": 12.093, "c": 7.017, "beta": 109.44}, "sites": [["Na", "2a", 0, 0, 0], ["Na", "4g", 0, 0.3337, 0], ["La", "2d", 0, 0.5, 0.5], ["Er", "4h", 0, 0.1668, 0.5], ["S", "4i", 0.2284, 0, 0.7305], ["S", "8j", 0.2507, 0.3258, 0.7286]], "relaxed_in": "r²SCAN", "starting_structure": "a calculated one from the Alexandria database"}, "ground_state": {"method": "r²SCAN", "program": "our DFT code", "energy_above_hull_meV_per_atom": 10, "magnetic_order_without_4f_moments": "none"}, "notes_on_the_results": {"notes": ["Every transition is moved up by 0.55 eV, which makes the least direct gap 3.63 eV, as in HSE06. The band gap in HSE06 is 3.34 eV, and without phonons nothing is absorbed between the two.", "The transition across r²SCAN's least direct gap, at the zone-boundary point k = (0.5, 0.5, −0.5), is weak: its Kane energy 2|p|²/m is 0.05 eV, as a mean over polarisations. The first transition at that point whose mean Kane energy is 1 eV or more lies 0.32 eV higher.", "The polarisations' onsets lie close together: their spread, from where one reaches 1 per μm to where all do, is 0.05 eV.", "Up to 11 eV, the mean ε₂, smoothed by 0.1 eV, has peaks of 7.2 at 4.6 eV and 9.2 at 7.3 eV."]}, "run_times": {"this_property": ["Our DFT code, HSE06 single point with band energies (12 atoms, 36 k-points, bands at 4 k-points): 96 s on 16 vCPUs (Intel Xeon).", "Our DFT code, r²SCAN single point with independent-particle optics (12 atoms, 4×4×4 k-mesh, 123 bands, k·p interpolation between the k-points): 2.1 min on 4 vCPUs (Intel Xeon).", "Our DFT code, r²SCAN single point with independent-particle optics (12 atoms, 4×4×4 k-mesh, 1 k-point for the optics, 46 empty bands): 36 s on 4 vCPUs (Intel Xeon).", "Together these used 36 vCPU-minutes."]}}